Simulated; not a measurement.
{"formula": "Ca2Pt", "space_group": "Fm-3m", "property": "optical response and colour of a metal", "method": {"name": "r²SCAN", "program": "dft", "known_error": "In our tests on 21 metals, its reflectance near 633 nm missed the measured one by 4 percentage points in the median, but by 19 to 28 in copper, TiN and AuAl₂, and in an earlier test by 38 in VN."}, "notes": ["The spectrum is that of independent particles, without local fields or spin–orbit coupling. The free electrons' damping isn't calculated, but taken as 0.1 eV. The transitions between bands are smeared by 0.1 eV, and their lifetimes, which would smooth peaks and dips, are left out.", "A reflectance is a flat surface's at normal incidence, and the colour is that of its mirror reflection in daylight. They and ε are means over polarisations. The film is free-standing and has that mean ε, and the sunlight is AM1.5G. The sphere is far smaller than the wavelength, and a value for a range is a mean over photon energy. The dip is the lowest clear local minimum from 390 to 750 nm, and its place is only rough.", "The lowest plasmon is taken as the first energy at which ε₁ rises through zero with an ε₂ under 2, or under 5 if that zero is sharp. The strongest peak of energy loss can lie far higher."], "structure": {"cell": {"a": 6.937}, "sites": [["Ca", "8c", 0.25, 0.25, 0.25], ["Pt", "4a", 0, 0, 0]], "relaxed_in": "r²SCAN", "starting_structure": "a calculated one from the Alexandria database"}, "values": {"unscreened_plasma_energy_of_free_electrons_eV": 2.59, "lowest_plasmon_eV": 2.92, "interband_onset_eV": null, "width_of_clear_window_above_plasmon_eV": 0.0, "reflectance_percent": {"450 nm": 66, "550 nm": 73, "633 nm": 65, "650 nm": 65}, "permittivity_at_633_nm": {"ε1": -10, "ε2": 17}, "dip_in_reflectance": {"wavelength_nm": 420, "reflectance_percent": 17}, "interband_ε2": {"0.5 eV": 21, "0.75 eV": 26, "1 eV": 28, "1.25 eV": 28, "1.5 eV": 28, "2 eV": 16, "3 eV": 3.0, "5 eV": 3.0}, "plasmonic_quality_−ε1/ε2_at_633_nm": 0.59, "colour_CIELAB": {"L*": 88, "a*": -11, "b*": 9, "C*": 14}, "sunlight_absorbed_by_an_opaque_piece_percent": 41, "daylight_through_a_10_nm_film_percent": 37, "absorption_of_a_small_sphere_in_water_um2_per_um3": {"400 to 700 nm": 43, "700 to 1350 nm": 4.8}, "mean_interband_ε2_from_800_to_2500_nm": 27}, "ground_state": {"method": "r²SCAN", "program": "dft", "energy_above_hull_meV_per_atom": 13, "magnetic_order": "none"}, "notes_on_the_results": {"notes": ["The mean ε₁ first rises through zero at 0.41 eV, but with an ε₂ of 27 that is too damped to count as a plasmon. The lowest zero that is sharp, or has little loss, is the plasmon at 2.92 eV.", "Up to 8 eV, the mean ε₂ of the transitions between bands has 5 peaks, of which the lowest in energy and the most prominent are 30 at 1.4 eV, 6.7 at 4.0 eV, 7.1 at 5.4 eV and 4.7 at 7.4 eV. It is already over 1 at 0.3 eV, the lowest energy that is looked at, so no onset is given. It is over 1 at the plasmon, so no clear window, in which it would stay under 1, opens there.", "Between 0.5 and 5 eV, a small sphere of it in water absorbs with its most prominent peak at 2.73 eV, where its cross-section for each volume is 177 μm² per μm³ and ε is −3.3 + 1.6i. The sphere's plasmon needs ε₁ near −3.5 and a small ε₂."]}, "run_times": {"this_property": ["r²SCAN single point with independent-particle optics (3 atoms, 9×9×9 k-mesh, 59 bands, k·p interpolation between the k-points): 16 s on 4 vCPUs (AMD EPYC)."]}}